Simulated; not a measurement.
{"formula": "Ca2AlMoO6", "space_group": "P2_1/c", "property": "a calculation that gave no result", "of": {"calculation": "magnetocrystalline anisotropy", "settings": {"functional": "r2SCAN", "self-consistent": false}}, "method": {"name": "magnetocrystalline anisotropy, for the crystal as relaxed in r²SCAN+U (U = 2.7 eV on Mo)", "program": "dft"}, "notes": ["The remaining notes are on the crystal's structure and ground state.", "The gap in r²SCAN+U may be too narrow, but a U on Mo or W can also open a gap in a crystal that is really a metal.", "r²SCAN+U can choose the wrong magnetic order, or give one to a crystal that really has none.", "A U can give moments to a compound with one d electron that really has none, as it does the metal SrVO₃, and VO₂, whose ions really pair."], "structure": {"cell": {"a": 5.328, "b": 5.372, "c": 9.264, "beta": 124.63}, "sites": [["Ca", "4e", 0.2402, 0.0378, 0.7467], ["Al", "2a", 0, 0, 0], ["Mo", "2d", 0.5, 0, 0.5], ["O", "4e", 0.1635, 0.2191, 0.4603], ["O", "4e", 0.2566, 0.7148, 0.4651], ["O", "4e", 0.3144, 0.0164, 0.2427]], "relaxed_in": "r²SCAN+U (U = 2.7 eV on Mo)", "starting_structure": "a calculated one from the Alexandria database"}, "ground_state": {"method": "r²SCAN+U", "program": "dft", "energy_above_hull_meV_per_atom": 8, "magnetic_order": "ferromagnetic"}, "notes_on_the_results": {"notes": ["The anisotropy is not settled, since second variation couldn't be solved, and self-consistent runs alone aren't made for an order of so low a symmetry. The finest k-mesh has 64 points, with a smearing of 0.05 eV."]}, "run_times": {"this_calculation": ["r²SCAN single point with force-theorem magnetic anisotropy, stopped by an error (20 atoms, 54 k-points, spin-polarised): 27 s on 16 vCPUs (AMD EPYC).", "r²SCAN single point (20 atoms, 54 k-points, spin-polarised): 38 s on 4 vCPUs (AMD EPYC).", "r²SCAN single point (20 atoms, 64 k-points, spin-polarised): 17 s on 16 vCPUs (AMD EPYC).", "pymatgen, Ewald sums of magnetic dipoles: 1 s on 4 vCPUs (Intel Xeon).", "Together these used 14 vCPU-minutes."]}}